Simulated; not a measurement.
{"property": "capture of carriers at a defect's level", "host": "α-Al₂O₃", "formula": "Al2O3", "space_group": "R-3c", "defect": "Ga on a site of Al next to La on a site of Al", "symbol": "Ga_Al–La_Al", "level": "(+2/+1)", "series": ["Capture at the levels of Ga_Al–La_Al in α-Al₂O₃", "Capture at the (+2/+1) level of Ga_Al in α-Al₂O₃, alone and with a neighbouring defect", "Capture at the (+2/+1) level of La_Al in α-Al₂O₃, alone and with a neighbouring defect"], "method": "Every value is calculated by DFT, and not measured, in our plane-wave PAW DFT code. Each is under its method's name: the screened hybrid HSE06; DD-r²SCAN, which is r²SCAN with a share of 1/ε∞ = 0.322 of unscreened exact exchange; the middle-range hybrid HISS; or plain r²SCAN, whose gap is too narrow. The cell has 190 sites, on r²SCAN's lattice, with one mean-value k-point and smooth cutoffs centred on 510 eV (HSE06 and HISS) and 540 eV (DD-r²SCAN and r²SCAN). Each charge's start came from a search of many sites, shapes and spins in r²SCAN and HSE06, on an earlier build. HSE06 relaxed those starts. To find two states that a downhill path joins, one charge's structure is then given the other charge and relaxed. Each method relaxed both states at those spins, and followed each along the line through the minima, with closed shells kept unpolarised. Lower electronic states were searched for at both minima's structures, and not at the other points. The points take a looser SCF tolerance than the default, which moved a test's energy by under 0.2 meV. Where the carrier leaves its orbital on the defect, the difference of the two curves is extended as a straight line. Levels have Kumagai and Oba's correction (Phys. Rev. B 89, 195205), and count from that method's own band edges. The ions beyond the cell are added, as a second vibration that a point charge displaces, to the relaxation energies, Huang–Rhys factors, light, barriers and cross-sections. Cross-sections follow Alkauskas, Yan and Van de Walle (Phys. Rev. B 90, 075202), on each method's anharmonic curves. All take HSE06's electron–phonon coupling with the bands within 26 meV of the edge, uncorrected for the cell's charge, and a point charge's Sommerfeld factor at HSE06's harmonic mean mass. That analysis is by our own code. There is no spin–orbit coupling, dispersion term, vibrational entropy or narrowing of the gap by vibrations.", "lab_check": {"result": "This kind missed most of the marks that were set before it was compared with measurements. Only its levels passed. The figures are HSE06's, mostly for Si, Ge and GaN, and no gate oxide or silicon nitride was checked.", "levels": "Passed in HSE06 and DD-r²SCAN, and missed in the other two. 55 of 57 were found, and missed by 0.13 eV on average (10% of the gap), and by up to 0.67. DD-r²SCAN's missed by 0.13, HISS's by 0.18 and r²SCAN's by 0.28. Differences within a host missed by 0.14 eV, which is 90% of their mean size, though those over 0.2 eV had the right sign in 93% of pairs. The only three in oxides (Ga₂O₃ and ZnO) were all about 0.4 eV too shallow (34 to 71% of their depth). HSE06's gaps of GaN and AlN are 8% too narrow, and the other hybrids' 5 to 16% too wide. Oxides' gaps may be further off.", "relaxation_energies": "Missed. 20 were too large by 0.17 eV on average (53% of the measured mean), as an offset and not a factor, and the other hybrids' were larger still. In GaN about 0.07 eV of that comes from how the measured ones are defined. Changes within a host were good to 28%, and those over 0.1 eV had the right sign in 96% of pairs. Ten phonon energies were 37% too low, largely as they leave out the ions beyond the cell.", "light": "Missed. All 16 energies were too low, by 0.45 eV on average (17%; DD-r²SCAN's missed by 12% and HISS's by 11%) and by up to 1.3 in ZnO, though changes over 0.2 eV within a host all had the right sign. Ten widths in GaN were within 11% on average, but their order was unreliable.", "cross_sections": "Missed badly. 30 of 44 got a value. The 16 that release under three times their relaxation energy were off by a median factor of 10, and by up to 10⁵. The other 14 were off by a median factor of about 6,000, and by up to 10¹⁰ or more, nearly all too low, as were all 7 at attractive centres.", "barriers": "Missed. The cross-sections' own had a value for only 11, which missed by 0.02 eV on average, or as much as their size. Of the 16 classical barriers on the curves, 8 were under 0.1 eV, and the rest were 0.12 to 2.3 eV. So a high barrier or a small cross-section here doesn't show that the real capture is slow."}, "known_error": "A random sample, of 69 levels of 25 defects, was repeated in HSE06 in a cell about twice as large, at one k-point. In gaps over 2 eV the levels moved by 0.3% of the gap on average, the relaxation energies by 1.5% of their mean and the barriers by 5% of theirs. In narrower gaps those were 1.3%, 7% and 27%, the last mostly in a few cases. Cross-sections typically moved under twofold, but at worst by over 10⁵ (in Ge). By the later, fuller set of those repeats, about one in nine distances between the minima, and one in seven Huang–Rhys factors, moved by 10% or more. Searching 26 crossings in all coordinates changed their barriers by about 20% of their mean, and lowered 5 by over 0.1 eV. In a small cell, VASP's HSE06 repeated 172 sums of the two relaxation energies to 0.3% of their mean in the wider gaps, and to 0.5% in the narrower. In one more it ended in another electronic state, and was 55% higher. A barrier that rests on an extended curve is rough. Searching 61 defects again, with three times the random moves, found a lower state at 7 of their 183 stable charges (4%).", "definitions": "Q is the mass-weighted distance along the straight line from the higher charge's minimum (x = 0) to the lower's (x = 1). A charge's relaxation energy is its energy at the other's structure above its own minimum. Its phonon energy is from the cell's curvature along Q about that minimum, and its Huang–Rhys factor counts the phonons in its relaxation. A barrier on the curves is the least classical energy at which the two states meet, with the carrier at its band's edge. Tunnelling or a crossing off the line can make a real activation energy far lower, and a repulsive centre's field adds to it. Marcus's is (released − λ)²/4λ, for the mean relaxation energy λ, where the two are within twofold. A capture is inverted if it releases more than the final charge's relaxation energy. Light's energies are vertical ones, between the level and that band's edge. They're given where they lie in the gap and both charges keep the carrier on the defect, and don't show that it glows. A width is at half height, for a Gaussian. It takes one vibration along the line for all those in the cell, and so is narrower than they would give wherever soft and stiff ones both take part. A cross-section is for direct capture by many phonons alone, into one final structure, and is the coefficient over √(3kT/m), with the density-of-states mass. It leaves out capture through excited or hydrogen-like states, other vibrations, Auger capture and light, so a real one can be far larger. The carrier is taken to be in its band, though many oxides trap holes by themselves. A host's atom between the sites, with an empty site beside it, has sometimes just swung aside by about 1 Å, with its bonds whole. A small v is a vacancy.", "notes_with_values_in_HSE06_unless_they_name_another_method": ["Some of these results are doubtful; see the notes after them."], "band_gap_eV": {"HSE06": 8.11, "DD-r²SCAN": 10.15, "HISS": 9.45, "r²SCAN": 7.15}, "level_above_valence_band_eV": {"HSE06": 0.34, "DD-r²SCAN": 1.34, "HISS": 0.79, "r²SCAN": -0.16}, "distance_between_the_minima_u½Å": {"HSE06": 1.89, "DD-r²SCAN": 2.28, "HISS": 2.22, "r²SCAN": 1.02}, "longest_move_of_an_atom_Å": {"HSE06": 0.18, "DD-r²SCAN": 0.22, "HISS": 0.21, "r²SCAN": 0.06}, "part_of_each_relaxation_energy_from_ions_beyond_the_cell_eV": 0.39, "states": [{"charge": 2, "net_spin_μB": 2, "structure_in_HSE06": "One Ga lies on a 6-fold site of Al, with 6 O at 1.83 to 2.38 Å. One La lies 0.53 Å from a 6-fold site of Al, with 10 O at 2.14 to 3.03 Å. Those two atoms are 3.31 Å apart.", "relaxation_is_a_rough_one_from_an_extended_curve_in": "HSE06 and r²SCAN", "relaxation_energy_eV": {"HSE06": 1.02, "DD-r²SCAN": 1.35, "HISS": 1.3, "r²SCAN": 0.54}, "phonon_energy_meV": {"HSE06": 45, "DD-r²SCAN": 46, "HISS": 46, "r²SCAN": 36}, "Huang_Rhys_factor": {"HSE06": 17.0, "DD-r²SCAN": 24.0, "HISS": 23.0, "r²SCAN": 7.8}}, {"charge": 1, "net_spin_μB": 1, "structure_in_HSE06": "One Ga lies on a 6-fold site of Al, with 6 O at 1.82 to 2.36 Å. One La lies 0.55 Å from a 6-fold site of Al, with 10 O at 2.14 to 3.04 Å. Those two atoms are 3.25 Å apart.", "relaxation_energy_eV": {"HSE06": 1.53, "DD-r²SCAN": 1.95, "HISS": 1.94, "r²SCAN": 0.6}, "phonon_energy_meV": {"HSE06": 56, "DD-r²SCAN": 54, "HISS": 54, "r²SCAN": 41}, "Huang_Rhys_factor": {"HSE06": 24.0, "DD-r²SCAN": 32.0, "HISS": 32.0, "r²SCAN": 8.7}}], "electron_capture": {"reaction": "Ga_Al–La_Al(+2) + e⁻ → Ga_Al–La_Al(+1)", "centre": "attractive", "energy_released_eV": {"HSE06": 7.77, "DD-r²SCAN": 8.81, "HISS": 8.65, "r²SCAN": 7.31}, "barrier_rests_on_an_extended_curve_in": "HSE06, DD-r²SCAN, HISS and r²SCAN", "barrier_on_the_curves_eV": {"HSE06": "over 2.5", "DD-r²SCAN": "over 2.5", "HISS": "over 2.5", "r²SCAN": "over 2.5"}, "Marcus's_barrier_eV": {"HSE06": "over 2.5", "DD-r²SCAN": "over 2.5", "HISS": "over 2.5", "r²SCAN": "over 2.5"}, "emitted_light_eV": {"HSE06": 6.24, "DD-r²SCAN": 6.87, "HISS": 6.71, "r²SCAN": 6.71}, "its_width_at_0_K_eV": {"DD-r²SCAN": 0.81, "HISS": 0.82, "r²SCAN": 0.54}, "doubts_on_the_cross_section": "In HSE06 the capture releases over three times its relaxation energy, where one vibration gives far too little, and other routes usually take over. The coupling was taken at a minimum beyond the stretch over which the curves follow one orbital, so it may be another orbital's. An attractive centre often captures much faster through its hydrogen-like states.", "direct_multiphonon_cross_section_at_300_K_cm²": {"HSE06": "under 1e-24", "DD-r²SCAN": "under 1e-24", "HISS": "under 1e-24", "r²SCAN": "under 1e-24"}, "in_HSE06": {"coupling_eV_per_u½Å": 0.016, "coupling_taken_at": "Ga_Al–La_Al(+2)", "Sommerfeld_factor_at_300_K": 20.0}}, "hole_capture": {"reaction": "Ga_Al–La_Al(+1) + h⁺ → Ga_Al–La_Al(+2)", "centre": "repulsive", "energy_released_eV": {"HSE06": 0.34, "DD-r²SCAN": 1.34, "HISS": 0.79, "r²SCAN": -0.16}, "barrier_rests_on_an_extended_curve_in": "DD-r²SCAN and HISS", "barrier_on_the_curves_eV": {"DD-r²SCAN": 0.0, "HISS": 0.09}, "Marcus's_barrier_eV": {"HSE06": 0.17, "DD-r²SCAN": 0.01, "HISS": 0.11, "r²SCAN": 0.24}, "absorbed_light_that_frees_the_carrier_eV": {"HSE06": 1.87, "DD-r²SCAN": 3.28, "HISS": 2.73, "r²SCAN": 0.44}, "doubts_on_the_cross_section": "The coupling was taken at a minimum beyond the stretch over which the curves follow one orbital, so it may be another orbital's.", "direct_multiphonon_cross_section_at_300_K_cm²": {"HSE06": 3.5e-20, "DD-r²SCAN": 4.6e-18, "HISS": 3e-19, "r²SCAN": 9.9e-23}, "its_range_among_the_hybrids_in_decades": 2.1, "in_HSE06": {"coupling_eV_per_u½Å": 0.017, "coupling_taken_at": "Ga_Al–La_Al(+2)", "Sommerfeld_factor_at_300_K": 0.0013, "coefficient_at_300_K_cm³_per_s": 2.8e-13, "cross_section_cm²": {"150 K": 1.9e-21, "450 K": 2e-19}, "its_activation_energy_near_300_K_eV": 0.12}}, "agreement_between_methods": {"the_level_lies": {"in the gap's lower half": "HSE06, DD-r²SCAN and HISS", "outside the gap": "r²SCAN"}, "the_lower_barrier_on_the_curves_is": {"the hole's": "HSE06, DD-r²SCAN, HISS and r²SCAN"}, "the_electron's_capture_is": {"inverted": "HSE06, DD-r²SCAN, HISS and r²SCAN"}, "the_hole's_capture_is": {"not inverted": "HSE06, DD-r²SCAN, HISS and r²SCAN"}, "range_of_λ_among_the_hybrids_as_percent_of_its_mean": 25}, "atoms_in_HSE06": {"orbital_that_takes_the_carrier": "By Löwdin's projections at x = 0.5 and one k-point, which can make like atoms differ, it has 34% on O7 (mostly p), 34% on O12 (mostly p) and 6% on La1 (mostly p), and 4% on the half of the atoms that is furthest from the defect.", "bonds_and_near_distances_that_change_most_Å_from_+2_to_+1": ["Al2–O12 2.202 → 1.981", "O7–O12 2.10 → 2.31", "O12–Al4 1.945 → 1.806", "O11–Al2 1.823 → 1.928", "O7–La1 2.227 → 2.142", "Al1–O7 1.893 → 1.809", "Al3–O14 1.885 → 1.968"], "columns": "atom | place at x = 0, in Å from the defect's middle | move to x = 1, in Å | moments at x = 0 and 1, in μB | Bader charges likewise", "nearest_atoms": ["Ga1 | 1.21 -0.64 0.93 | 0.00 -0.01 0.00 | 0.01 0.00 | 2.02 2.02", "La1 | -1.21 0.64 -0.93 | 0.07 -0.01 0.01 | 0.06 0.03 | 2.14 2.12", "O1 | 2.92 -0.79 1.56 | -0.01 0.00 0.00 | 0.00 0.00 | -1.58 -1.59", "O2 | 0.37 0.90 1.50 | -0.01 -0.01 -0.01 | 0.00 0.00 | -1.59 -1.59", "O3 | 0.25 -2.12 1.64 | -0.01 0.00 0.01 | 0.00 0.00 | -1.61 -1.61", "O4 | 0.08 -1.13 -0.57 | 0.02 -0.04 0.00 | 0.23 0.29 | -1.37 -1.33", "O5 | 1.89 0.60 -0.63 | -0.01 0.01 -0.01 | 0.00 0.00 | -1.64 -1.64", "O6 | -0.27 2.53 -0.60 | 0.01 0.03 0.01 | 0.01 0.01 | -1.62 -1.62", "O7 | -3.40 0.51 -0.57 | 0.14 0.10 -0.03 | 0.34 0.00 | -1.36 -1.62", "O8 | 2.05 -2.05 -0.80 | -0.01 0.01 0.01 | 0.59 0.54 | -1.17 -1.21", "O9 | -2.00 -0.61 -2.84 | 0.00 0.00 0.00 | 0.00 0.00 | -1.66 -1.67", "O10 | 0.32 0.65 -2.84 | 0.02 -0.01 -0.02 | 0.01 0.00 | -1.66 -1.67", "O11 | -1.86 -0.72 1.44 | -0.03 -0.01 -0.02 | 0.00 0.00 | -1.71 -1.70", "Al1 | -3.70 2.17 0.30 | 0.03 -0.02 -0.04 | 0.01 0.00 | 2.59 2.59", "Al2 | -3.58 -0.71 0.84 | -0.10 0.05 -0.14 | 0.01 0.00 | 2.58 2.59", "O12 | -5.12 -0.68 -0.73 | -0.01 -0.07 0.09 | 0.48 0.00 | -1.29 -1.72", "O13 | -0.49 4.83 -0.64 | 0.01 0.02 0.00 | 0.00 0.00 | -1.72 -1.72", "Al3 | -6.00 0.78 -1.51 | 0.04 -0.08 0.06 | 0.01 0.00 | 2.59 2.59", "Al4 | -6.00 -2.09 0.29 | 0.00 0.02 -0.06 | 0.01 0.00 | 2.59 2.59", "O14 | -6.68 2.00 -2.78 | 0.00 -0.02 0.01 | 0.00 0.00 | -1.73 -1.72"]}, "curves_in_HSE06": {"columns": "x | Q in u½Å | the cell's energy in eV above its own minimum, of Ga_Al–La_Al(+2) | of Ga_Al–La_Al(+1). Brackets mark a point that the curve leaves out, as one charge's electrons are changing their state there or before it, and a dash one that wasn't obtained.", "points": ["-1.62 | -3.05 | 2.605 | –", "-1.20 | -2.26 | 1.406 | –", "-0.80 | -1.51 | 0.610 | –", "-0.42 | -0.79 | 0.161 | (1.479)", "0.00 | 0.00 | 0.000 | (1.133)", "0.25 | 0.47 | 0.052 | 0.709", "0.50 | 0.94 | 0.191 | 0.324", "0.75 | 1.41 | 0.370 | 0.083", "1.00 | 1.89 | (0.521) | 0.000", "1.33 | 2.50 | (0.739) | 0.148", "1.66 | 3.12 | (1.208) | 0.611", "1.98 | 3.74 | – | 1.412", "2.32 | 4.37 | – | 2.615"]}, "host_crystal": {"primitive_cell_Å": ["-4.7596 0.0000 0.0000", "2.3798 -4.1219 0.0000", "-2.3798 1.3740 4.3321"], "supercell_matrix": [[-2, -3, -1], [0, 2, -1], [3, 0, -1]], "nearest_image_Å": 12.7, "means_over_directions_in_r²SCAN": {"optical_permittivity": 3.1, "static_permittivity": 10.1, "mean_longitudinal_optical_phonon_meV": 108}, "masses_of_one_band_and_valley_in_HSE06": {"electron": {"density_of_states": 0.38, "harmonic_mean": 0.38}, "hole": {"density_of_states": 2.1, "harmonic_mean": 0.9}}}, "notes_on_the_results": {"notes_with_values_in_HSE06_unless_they_name_another_method": ["When the lowest Ga_Al–La_Al(+2) was given an electron, it relaxed to a state 0.09 eV above the lowest Ga_Al–La_Al(+1).", "In HSE06, DD-r²SCAN and HISS the carrier changes its orbital on the defect between the minima. The curves keep to one orbital, so barriers beyond that change are less sure.", "In r²SCAN the level lies outside the gap, so one of the two charges would give up its carrier to a band."]}, "run_times": ["HSE06 relaxation and search for lower electronic states in our DFT code, 4 runs (190 atoms): 27 to 36 s each on one H100.", "HSE06 in our DFT code: both charges' relaxations, the points of both curves, and the searches for lower electronic states (190 atoms): 174 s on one H100.", "HSE06 relaxation of the perfect supercell, and band edges in the primitive cell, in our DFT code (190 atoms): 22 s on one H200.", "HSE06 electron–phonon couplings with the band edges in our DFT code (190 atoms): 142 s on one H100.", "DD-r²SCAN in our DFT code: both charges' relaxations, the points of both curves, and the searches for lower electronic states (190 atoms): 293 s on one H100.", "DD-r²SCAN relaxation of the perfect supercell, and band edges in the primitive cell, in our DFT code (190 atoms): 14 s on one H200.", "HISS in our DFT code: both charges' relaxations, the points of both curves, and the searches for lower electronic states (190 atoms): 293 s on one H100.", "HISS relaxation of the perfect supercell, and band edges in the primitive cell, in our DFT code (190 atoms): 28 s on one H200.", "r²SCAN in our DFT code: both charges' relaxations, the points of both curves, and the searches for lower electronic states (190 atoms): 989 s on 32 vCPUs (AMD EPYC 9755).", "r²SCAN relaxation of the perfect supercell, and band edges in the primitive cell, in our DFT code (190 atoms): 12 s on 32 vCPUs (AMD EPYC)."]}